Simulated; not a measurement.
{"property": "adsorption energy", "adsorbate": "TaCl5", "adsorbate_name": "tantalum pentachloride", "adsorbate_formula": "Cl5Ta", "surface": "Ir(111), with a quarter layer of O in fcc hollows (2×2)", "series": ["Adsorption of compounds of Ta on Ir(111), with a quarter layer of O in fcc hollows (2×2), changing the ligands", "Adsorption of the compounds MCl5 on Ir(111), with a quarter layer of O in fcc hollows (2×2), changing the central atom M", "Adsorption of TaCl5 on metals with adsorbed O, changing the metal, with its usual cover of O"], "definition": "The energy of the slab with one adsorbate, less those of the relaxed clean slab and the free adsorbate, so that a negative one means binding. It has no zero-point, thermal or spin–orbit term.", "method": "Plane-wave PAW DFT, with a dipole correction and Gaussian smearing of 0.2 eV, extrapolated to none. r²SCAN+rVV10 relaxed the slabs at a cutoff of 570 eV with a shifted 2×2 mesh, and their energies are single points with a shifted 3×3 mesh. rev-vdW-DF2 and vdW-DF2 each relaxed the lowest structure and its references again, with no search of its own (so a looser form may be lower in it) and with the slab scaled to its own lattice, at 510 eV (570 for vdW-DF2). The free adsorbate is in a box, at Γ with 0.01 eV of smearing. The DFT code's cutoffs are the middle of a smooth edge, and its single points have its search for lower electronic states. The slab's runs have no spin.", "slab": "The slab was cut from the bulk crystal, with 4 atomic layers. The lowest 2 are held at the bulk's places. Its cell has 64 Ir and 4 O, and one adsorbate on one side, which is 0.98 per nm².", "search": "The learned potential PET-MAD with D3 and another learned potential proposed poses from 208 starts and 48 further moves. DFT took a few steps in 13 trials, and went on to relax 4. The search was for the whole molecule, and didn't look for its reactions, whose products may lie much lower. Starts were put in contact, so a barrier may lie between the gas and a structure here.", "known_errors": "This sort of face wasn't checked against measurements. On others r²SCAN+rVV10 mostly bound small adsorbates too strongly, with mean errors of 23% for atoms, radicals and CO on bare metals, 31% for other molecules there and 41% on bare conducting compounds. Against the RPA on its own structures, on Cu, Ru, Mo and TiN, r²SCAN+rVV10 bound molecules more strongly by 0.42 eV on average (44%, in 38 cases), and atoms and radicals by 0.45 eV (12%, in 17). rev-vdW-DF2 did so by 21% and 13%. In 70 random cases, two searches that were at least as thorough as this one differed by over 0.05 eV in five (by up to 1.2 eV, or about 50%), and in a sixth only one of them found a minimum with the molecule whole. So a lower structure is missed in a few per cent or more. In 25 cases, 1.3 to 2 times the area moved the energy by 0.02 eV on average (1%), and 0.19 at most. On ten metallic faces two more held layers moved CO's and O's energies by 0.06 eV on average (2%), and by 0.13 at most. ", "adsorption_energy_eV": {"r²SCAN+rVV10": -2.85, "rev-vdW-DF2": -2.48, "vdW-DF2": -1.92}, "agreement": "The 3 functionals agree on the sign. They span 0.93 eV, or 33% of r²SCAN+rVV10's value.", "lower_product_from_another_start": {"about": "So in r²SCAN+rVV10 the whole adsorbate is at best metastable. The barrier to this wasn't calculated and may be high, and other products may lie lower.", "binding": "It is split into Cl4Ta (bonded to the surface's Ir and O) and Cl (bonded to the surface's Ir). Within the adsorbate 1 Ta–Cl bond opened. Within the slab 2 Ir–O bonds opened.", "energy_from_the_same_zero_eV": {"r²SCAN+rVV10": -3.54, "rev-vdW-DF2": -3.04, "vdW-DF2": null}, "why_null": {"vdW-DF2": "It didn't keep this form in that functional. It is split into Cl3Ta (bonded to the surface's Ir and O) and 2 × Cl (bonded to the surface's Ir). Within the adsorbate 2 Ta–Cl bonds opened. Within the slab 2 Ir–O bonds opened."}}, "in_r²SCAN+rVV10": {"geometry": {"about": "A bond here is a distance within 0.4 Å of the sum of two covalent radii, or 0.3 Å with H.", "binding": "Its Ta is bonded to 1 O of the surface; 2 of its Cl are each bonded to 1 Ir of the surface. Within the slab 2 Ir–O bonds opened.", "bonds_to_the_surface": {"adsorbate Ta (which had bonds to 5 Cl) to surface O (which had bonds to 3 Ir)": {"ang": [1.81], "bond_index_ICOBI": [1.27]}, "adsorbate Cl (which had bonds to 1 Ta) to surface Ir": {"ang": [2.38], "bond_index_ICOBI": [0.39]}, "adsorbate Cl (which had bonds to 1 Ta) to surface Ir (which had 1 O among its neighbours)": {"ang": [2.39], "bond_index_ICOBI": [0.38]}}, "height_of_its_lowest_Cl_over_the_outermost_O_ang": 0.93, "its_most_changed_bonds_free_and_adsorbed_ang": {"Ta–Cl": [[2.267, 2.657], [2.319, 2.609], [2.267, 2.338], [2.319, 2.278]]}, "largest_move_in_the_slab_but_for_H_ang": {"O": 1.73}, "shortest_distance_to_its_periodic_images_ang": 7.15}, "parts_of_the_energy_eV": {"straining_the_slab": 1.99, "straining_the_adsorbate": 2.42, "joining_the_two_in_those_shapes": -7.26}, "rVV10's_term_within_the_whole_eV": -0.72, "bader_charges_e": {"net_on_the_adsorbate's_atoms": 0.09, "at_its_closest_bonds_before_and_after": {"adsorbate Ta (which had bonds to 5 Cl)": [2.56, 2.63], "surface O (which had bonds to 3 Ir)": [-0.83, -1.02], "surface Ir": [-0.06, 0.12], "adsorbate Cl (which had bonds to 1 Ta)": [-0.54, -0.47]}}, "dipole_of_the_free_adsorbate_debye": 0.01, "work_function_clean_and_covered_eV": [5.76, 6.4], "d_band_centre_of_the_clean_site_from_the_fermi_level_eV": {"Ir": -2.27}, "vibrations": {"about": "Harmonic and unscaled. The slab is fixed but for atoms bonded to the adsorbate (unless 6.5 or more times as heavy as their partner), so some modes are partly the slab's. The zero-point change is with all of it fixed. The adsorbed list has only modes with over 12% of their kinetic energy on the adsorbate, so it may lack the Ta–O stretching against the surface, in which mostly the slab's lighter atom moves. Modes against the surface are rough, and those under 100 cm⁻¹ aren't listed.", "free_per_cm": [406, 405, 405, 365, 332, 188, 187, 167, 141, 141], "adsorbed_per_cm": [394, 385, 367, 339, 295, 290, 277, 222, 182, 162, 149, 139, 136, 134, 129, 124, 118, 104], "change_of_zero_point_energy_on_adsorption_eV": 0.02}, "other_relaxed_structures": [{"binding": "Its Ta is bonded to 1 O of the surface; 3 of its Cl are each bonded to 1 Ir of the surface.", "closest_bonds": ["adsorbate Ta (which had bonds to 5 Cl) to surface O (which had bonds to 3 Ir), 2.00 Å", "adsorbate Cl (which had bonds to 1 Ta) to surface Ir (which had 1 O among its neighbours), 2.44 Å"], "energy_from_the_same_zero_eV": -2.25}], "structure": {"about": "In Å, from the slab's nearest atom, with z along the outward normal.", "cell_ang": [[10.844, 0.0, 0.0], [-5.422, 9.391, 0.0], [0.0, 0.0, 29.0]], "adsorbate": ["Ta -0.67 0.41 1.64", "Cl -1.20 2.70 0.40", "Cl -0.58 -1.68 2.53", "Cl -2.15 1.33 3.19", "Cl -2.92 -0.10 0.43", "Cl 1.22 1.34 2.50"], "nearest_atoms_of_the_slab": ["O 0.00 0.00 0.00", "Ir -2.75 -0.01 -1.93", "Ir -1.39 2.38 -1.96", "O -2.77 -3.14 -0.71", "O -5.47 1.54 -0.72", "Ir -0.03 4.67 -2.02", "Ir -2.77 4.67 -1.96", "Ir -4.18 -2.33 -1.94", "Ir -5.49 -0.07 -1.94", "Ir 1.36 2.37 -2.03", "Ir -4.09 2.39 -1.95", "Ir -1.36 -2.38 -1.96", "Ir -0.02 -0.02 -1.97"]}}, "as_the_other_functionals_relaxed_it": {"rev-vdW-DF2": {"lattice_longer_by_percent": 0.6, "bond_from_its_Ta_to_O_ang": 1.83}, "vdW-DF2": {"lattice_longer_by_percent": 4.0, "bond_from_its_Ta_to_O_ang": 1.85}}, "orbital_levels_from_the_vacuum_eV": {"about": "An empty level within 1.2 eV of the vacuum is left out.", "r²SCAN+rVV10": {"free_adsorbate": {"highest_filled": -8.12, "lowest_empty": -4.33}}}, "runs_below": "They are those on the slab with its adsorbate, and any that ran out of memory. The references' had like inputs, and are left out with their warnings. The first steps were stopped after six on purpose, which the DFT code can call a failure.", "run_times": ["relaxations with a learned potential, and not DFT (74 atoms): 31 s on one shared H100.", "search for poses with the learned potential PET-MAD-S 1.6.0 and D3 (74 atoms): 660 s on 16 vCPUs (Intel Xeon).", "r²SCAN+rVV10 first steps from several poses in the DFT code, 4 runs (74 atoms): 730 to 1,937 s each on 8 vCPUs (AMD EPYC, Intel Xeon).", "r²SCAN+rVV10 relaxation, 2 runs (74 atoms): 329 to 456 s each on 8 vCPUs (AMD EPYC, Intel Xeon).", "r²SCAN+rVV10 forces at displaced structures, for vibrations, in the DFT code (74 atoms): 4,809 s on 8 vCPUs (AMD EPYC).", "run in the DFT code that needed more memory: 551 s on 8 vCPUs (AMD EPYC).", "r²SCAN+rVV10 single point (74 atoms): 630 s on 16 vCPUs (Intel Xeon).", "r²SCAN+rVV10 single point, 2 runs (74 atoms): 412 to 499 s each on 8 vCPUs (AMD EPYC).", "rev-vdW-DF2 relaxation, 2 runs (74 atoms): 131 to 135 s each on 8 vCPUs (AMD EPYC).", "rev-vdW-DF2 single point, 2 runs (74 atoms): 125 to 134 s each on 8 vCPUs (AMD EPYC, Intel Xeon).", "vdW-DF2 relaxation, 2 runs (74 atoms): 271 to 431 s each on 8 vCPUs (AMD EPYC, Intel Xeon).", "vdW-DF2 single point, 2 runs (74 atoms): 129 to 136 s each on 16 vCPUs (Intel Xeon)."]}